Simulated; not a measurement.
{"formula": "C18H22CuN4O8", "space_group": "P-1", "property": "Bader charges", "method": {"name": "r²SCAN+rVV10, with Bader's analysis of the density", "program": "our DFT code", "known_error": "In our tests on over 100 crystals, our DFT code's and VASP's mean charges of an element differed by 0.01 e in the median, and by about 0.3 e at most, in perchlorates, where our DFT code's match a calculation with all the electrons."}, "notes": ["Sites are numbered by element in the order of the structure's list, and are given only where an element's atoms differ by 0.05 e or more.", "A Bader charge is not an oxidation state: in a salt it's usually smaller, and in an alloy it also counts how the atoms share the space.", "Our own script averages the atoms' charges, and gives any maximum of the density on a bond between two like atoms of a non-metal or metalloid to those atoms.", "The remaining notes are on the crystal's structure and ground state.", "r²SCAN binds monovalent Cu in oxides too weakly against divalent Cu and the metal, by about 0.1 eV for each Cu atom in our test against measurement. So it makes Cu₂O unstable against CuO and Cu, though the real one is stable.", "Without a U, the gap in r²SCAN+rVV10 of a compound with moments on an open d shell can be several times too narrow.", "r²SCAN+rVV10 can choose the wrong magnetic order, or give one to a crystal that really has none."], "caution": "The crystal's structure or ground state is in some doubt; see the notes after the results.", "values": {"mean_charges_e": {"N": -1.25, "H": 0.16, "Cu": 1.18, "C": 0.57, "O": -1.25}, "charges_of_unlike_sites_e": {"N1": -1.33, "N2": -1.16, "H1": 0.04, "H2": 0.12, "H3": 0.12, "H4": 0.08, "H5": 0.07, "H6": 0.52, "H7": 0.07, "H8": 0.11, "H9": 0.11, "H10": 0.05, "H11": 0.52, "C1": 0.0, "C2": 0.54, "C3": 1.77, "C4": 0.0, "C5": 0.5, "C6": 0.0, "C7": 0.24, "C8": 1.76, "C9": 0.28, "O1": -1.27, "O2": -1.21, "O3": -1.27, "O4": -1.25}, "mean_basin_volumes_Å3": {"N": 11.8, "H": 5.0, "Cu": 10.8, "C": 8.3, "O": 16.7}}, "structure": {"cell": {"a": 5.208, "b": 7.969, "c": 12.094, "alpha": 104.89, "beta": 93.92, "gamma": 108.74}, "sites": [["N", "2i", 0.0527, 0.8406, 0.0901], ["N", "2i", 0.4822, 0.7216, 0.5685], ["H", "2i", 0.1166, 0.1414, 0.3411], ["H", "2i", 0.1989, 0.1147, 0.7898], ["H", "2i", 0.2052, 0.5039, 0.2384], ["H", "2i", 0.2182, 0.3859, 0.3842], ["H", "2i", 0.2253, 0.8724, 0.5493], ["H", "2i", 0.3145, 0.6032, 0.5637], ["H", "2i", 0.352, 0.895, 0.6957], ["H", "2i", 0.3497, 0.2691, 0.2659], ["H", "2i", 0.4146, 0.5561, 0.0655], ["H", "2i", 0.4268, -0.0098, 0.3886], ["H", "2i", 0.4561, 0.2838, 0.5132], ["Cu", "1a", 0, 0, 0], ["C", "2i", 0.0104, 0.3082, 0.7613], ["C", "2i", 0.0618, 0.1883, 0.8181], ["C", "2i", 0.1413, 0.3352, 0.6566], ["C", "2i", 0.1644, 0.5992, 0.1966], ["C", "2i", 0.2219, 0.7514, 0.0493], ["C", "2i", 0.2818, 0.6291, 0.1006], ["C", "2i", 0.2853, 0.2695, 0.3499], ["C", "2i", 0.3303, 0.7921, 0.9432], ["C", "2i", 0.402, 0.8861, 0.6087], ["O", "2i", 0.0736, 0.4376, 0.6059], ["O", "2i", 0.2286, 0.8947, 0.9014], ["O", "2i", 0.3045, 0.2506, 0.6278], ["O", "2i", 0.5039, 0.729, 0.9038]], "relaxed_in": "r²SCAN+rVV10", "starting_structure": "a measured one from the Crystallography Open Database"}, "ground_state": {"method": "r²SCAN+rVV10", "program": "our DFT code", "energy_above_hull_meV_per_atom": 170, "magnetic_order": "ferromagnetic", "kind_of_order_is_decided_in_this_method": false}, "notes_on_the_results": {"notes": ["The remaining notes are on the crystal's structure and ground state.", "Its volume ends 7% smaller than in the measured structure from which it began. The calculation leaves out thermal and zero-point expansion.", "The magnetic order is undecided, since the lowest states are too close to rank with confidence.", "The gap depends on the order: in r²SCAN+rVV10 and on the same k-points, another state, with opposed spins and no net moment, has a gap that is 0.08 eV wider."]}, "run_times": {"this_property": ["Our DFT code, r²SCAN+rVV10 single point with Bader charges (53 atoms, 120 k-points, spin-polarised): 99 s on 16 vCPUs (AMD EPYC)."]}}